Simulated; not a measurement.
{"material": "amorphous Zr₈₅Ta₉La₆ oxide", "nominal_atomic_percent": {"La": 1.99, "O": 66.83, "Ta": 2.99, "Zr": 28.19}, "how_its_cells_were_made": "The learned potential PET-MAD-S 1.6 cooled 6 melts of about 100 atoms (starting temperature 3800 to 4300 K) at 83 to 94 K/ps, with its pressure corrected to DFT's, to 45% of their starting temperature, and then to 300 K in a few ps. VASP, in r²SCAN+rVV10 without spin, then relaxed each glass's atoms and volume at 0 K. Springs kept the hot anions from pairing. So fast a quench leaves more disorder than a real glass has, and the composition may really crystallise or unmix.", "cell": "Number 1 of 6. One cell's values scatter about the glass's.", "atoms_in_the_cell": {"La": 1, "O": 65, "Ta": 3, "Zr": 28}, "structure": {"method": "A learned potential's quench, last relaxed in r²SCAN+rVV10 by our DFT code.", "cubic_cell_side_angstrom": 10.625, "positions_angstrom": {"La": [[9.65, 7.73, 0.25]], "O": [[6.39, 9.38, 5.83], [9.76, 1.33, 2.35], [5.58, 4.71, 7.2], [8.88, 1.55, 9.71], [3.92, 8.58, 5.73], [5.67, 3.56, 2.33], [6.06, 9.24, 0.46], [1.47, 8.89, 6.0], [7.34, 7.04, 5.27], [4.12, 3.22, 10.55], [6.2, 4.31, 4.61], [9.29, 4.57, 10.31], [8.79, 4.86, 4.68], [10.34, 6.52, 8.68], [7.52, 6.92, 10.6], [2.92, 0.78, 6.1], [10.29, 6.37, 2.22], [9.7, 8.6, 6.83], [1.26, 2.68, 5.4], [6.91, 3.28, 9.35], [0.77, 0.45, 4.16], [7.14, 0.3, 3.05], [4.27, 7.33, 0.79], [2.39, 5.05, 9.12], [2.53, 1.73, 9.27], [3.28, 3.58, 7.14], [2.71, 8.22, 3.4], [9.58, 1.54, 5.99], [1.94, 6.55, 6.88], [7.85, 0.33, 7.49], [7.32, 6.61, 7.81], [8.47, 8.89, 9.07], [8.17, 8.15, 2.53], [5.45, 8.84, 2.96], [3.69, 1.11, 2.34], [1.56, 2.71, 2.81], [0.34, 9.05, 1.9], [7.2, 2.67, 6.43], [8.64, 4.41, 7.7], [0.93, 1.08, 0.49], [0.93, 3.7, 0.4], [8.18, 2.38, 4.07], [5.27, 6.38, 3.1], [5.8, 5.13, 0.13], [3.15, 4.44, 1.8], [8.65, 10.06, 0.69], [7.66, 5.7, 2.48], [0.72, 0.2, 7.8], [7.78, 3.03, 1.32], [4.3, 6.76, 8.9], [1.81, 6.42, 0.8], [8.93, 9.96, 4.68], [5.94, 9.33, 8.4], [4.97, 1.38, 7.77], [3.15, 9.71, 0.41], [6.01, 1.13, 0.31], [3.28, 9.58, 8.4], [3.86, 3.07, 4.64], [5.41, 1.0, 5.19], [0.18, 3.03, 8.08], [0.99, 8.62, 9.7], [4.03, 6.15, 5.35], [0.24, 7.15, 4.67], [2.13, 5.55, 3.87], [9.87, 3.82, 2.59]], "Ta": [[5.99, 3.07, 0.36], [2.14, 7.3, 4.98], [7.51, 3.92, 3.12]], "Zr": [[5.42, 7.8, 4.68], [8.74, 2.3, 7.77], [9.08, 6.73, 3.79], [2.16, 8.3, 1.52], [2.66, 1.5, 4.18], [6.37, 7.28, 1.61], [7.4, 5.1, 6.21], [7.7, 8.51, 7.23], [7.44, 0.77, 5.21], [0.76, 7.98, 7.79], [4.2, 4.74, 3.6], [0.35, 4.7, 9.16], [1.04, 4.94, 2.23], [1.91, 2.13, 7.34], [2.53, 2.31, 0.91], [4.64, 10.25, 6.84], [9.23, 10.04, 2.58], [4.53, 8.63, 9.72], [7.51, 10.48, 9.71], [7.53, 5.28, 9.4], [3.69, 5.53, 7.39], [5.12, 2.75, 6.39], [9.75, 2.51, 0.74], [3.67, 5.47, 0.04], [5.52, 10.62, 2.02], [10.6, 10.29, 5.87], [1.71, 10.56, 9.61], [10.32, 2.4, 4.08]]}}, "density": {"method": "The volume that VASP's r²SCAN+rVV10 gave after the learned potential's quench.", "known_error": "It was 4% from the measured density (root mean square) in 45 oxide glasses and dense films.", "g_per_cm3": 5.92}, "thermal_conductivity": {"method": "Calculated by the harmonic theory of Allen and Feldman, in r²SCAN+rVV10 without spin, by our plane-wave PAW DFT code. That relaxed the cell's atoms again at its volume, to 0.003 eV/Å, and found its force constants by perturbation theory, at 500 eV and Γ. They were interpolated to 4×4×4 wavevectors, with the long-ranged forces of the Born charges. A mode's diffusivity sums its couplings to the others by the heat flux, and we gave that sum's delta function a Gaussian's standard deviation of 1.2 meV, which is four spacings of the lower half of the modes. The modes have Bose–Einstein statistics, and the structure is frozen at every temperature. Anharmonicity, the long free paths of sound waves, any electrons' heat and a film's interfaces are left out.", "known_error": "It usually reads low, and it failed its check on films. For about 55 bulk oxide glasses at room temperature, it gave a median 0.8 of the measured value, and 0.65 to 1.1 for eight in ten. About a quarter of those were measured as diffusivities, which we multiplied by our own heat capacities. For 19 oxide and nitride films the median was 0.8 too, but that range was 0.5 to 1.6, and it predicted the changes between one laboratory's films no better than assuming none. In–Zn and In–Ga–Zn oxides read 0.45 to 0.75, and no oxide of Hf or Zr could be checked. Other temperatures are nearly unchecked, and the cold values can be much lower still, as Si₃N₄'s was at 100 K.", "at_300_k_w_per_m_k": 1.01, "along_x_y_and_z_at_300_k_w_per_m_k": [1.0, 1.0, 1.02], "by_temperature_w_per_m_k": {"100 K": 0.469, "150 K": 0.68, "200 K": 0.831, "250 K": 0.936, "300 K": 1.01, "400 K": 1.1, "500 K": 1.15, "600 K": 1.18}}, "dielectric_response": {"method": "Perturbation theory in r²SCAN+rVV10 by our DFT code, on a shifted 2×2×2 mesh, with the ions' part from the harmonic modes at Γ. One soft mode can dominate that part in a cell.", "known_error": "These weren't themselves checked against measurements. In 356 oxide cells both constants were a median 2% above those of a method in VASP, whose static constant erred by about 25% against measured oxides. That one was 1.6 to 1.8 times too high for five of nine films with much La or Zr, and only 0.4 to 0.6 of the four highest measured constants, those of Nb₂O₅, SrTa₂O₆, LaLuO₃ and a bismuth borate.", "electronic_dielectric_constant": 4.81, "static_dielectric_constant": 25.6, "mean_born_charges_e": {"La": 4.27, "O": -2.61, "Ta": 6.21, "Zr": 5.25}}, "run_times": ["r²SCAN+rVV10 relaxation, perturbation theory with a field and Allen–Feldman sums in our DFT code (97 atoms): 541 s on 16 vCPUs (AMD EPYC)."]}